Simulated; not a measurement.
{"formula": "Y3Ru4Ga4", "space_group": "I-43m", "property": "orbital make-up of the electronic states", "method": {"name": "r²SCAN, with Löwdin's projections of the states", "program": "our DFT code", "known_error": "In our tests on 61 crystals, our DFT code and VASP agreed within 0.05 eV on a centre and 1 point on a share nine times in ten, but another choice of orbitals often changes a share by 10 to 60% of itself, and typically moves a centre by 0.1 eV, or by 0.3 for an early metal's d and 0.7 for a metal's p."}, "notes": ["Our DFT code projects the states on free atoms' orbitals, made orthogonal by Löwdin's method, and our own script averages over energy, so counts and shares are approximate.", "A shell's centre is the mean energy of the middle 80% of its filled states, over all its element's atoms, and its marks are the means around their 10% and 90% points. Its count includes its share of the bonds, so a formally empty shell has one too.", "Energies are from the Fermi level, and states are counted down to −12 eV, or −17 for Y 4d, Ga 4s and Ga 4p. A shell may have gaps between its marks, so its centre is a mean and needn't be a level. Weight in a distant band can pull a mark far out, and the centre too.", "Densities of states are of both spins, and are converged to about 5%, except beside narrow peaks and in dips. Those at the Fermi level are averaged over about 0.1 eV, so beside a steep edge they take in its tail.", "The rest of the states lies in shells that aren't named, such as most elements' outer s, or in no orbital, as between the atoms. Most metals' empty p shells aren't projected on, so their neighbours' counts and shares take in part of that weight.", "The d shell of Y is wide enough to take in part of the neighbours' states, so its weight in the filled states and at the Fermi level can be too high."], "structure": {"cell": {"a": 7.544}, "sites": [["Y", "6b", 0, 0.5, 0.5], ["Ru", "8c", 0.1263, 0.1263, 0.1263], ["Ga", "8c", 0.3077, 0.3077, 0.3077]], "relaxed_in": "r²SCAN", "starting_structure": "a calculated one from the Alexandria database"}, "values": {"filled_shells": {"Y 4d": {"electrons_per_atom": 1.9, "centre_eV": -2.22, "lower_mark_eV": -6.1, "upper_mark_eV": -0.4}, "Ru 4d": {"electrons_per_atom": 7.4, "centre_eV": -2.25, "lower_mark_eV": -4.5, "upper_mark_eV": -0.7}, "Ga 4s": {"electrons_per_atom": 1.1, "centre_eV": -6.84, "lower_mark_eV": -8.0, "upper_mark_eV": -3.6}, "Ga 4p": {"electrons_per_atom": 2.2, "centre_eV": -2.68, "lower_mark_eV": -4.6, "upper_mark_eV": -0.7}}, "states_at_the_fermi_level_per_eV_per_atom": 0.68, "mean_states_per_eV_per_atom_in_ranges_from_the_fermi_level": {"−1.5 to 0 eV": 0.94, "−0.3 to 0 eV": 0.57, "0 to 0.3 eV": 0.51, "0 to 1.5 eV": 0.53}, "shares_at_the_fermi_level_percent": {"Ru 4d": 46, "Y 4d": 26, "Ga 4p": 21, "Ga 4s": 1, "the rest": 6}, "states_at_the_fermi_level_per_eV_per_atom_of_its_element": {"Y 4d": 0.65, "Ru 4d": 0.86, "Ga 4s": 0.023, "Ga 4p": 0.39}}, "ground_state": {"method": "r²SCAN", "program": "our DFT code", "energy_above_hull_meV_per_atom": 73, "magnetic_order": "none"}, "notes_on_the_results": {"notes": ["Within 1.5 eV of the Fermi level the density of states, per eV and atom and averaged over about 0.1 eV, is highest (1.55) at −0.95 eV. It stays above half of that from −1.13 to −0.63 eV. Within 1.5 eV of the Fermi level it is lowest (0.34) at +0.80 eV."]}, "run_times": {"this_property": ["Our DFT code, r²SCAN single point with density of states (11 atoms, 7×7×7 k-mesh, 12×12×12 k-mesh for the density of states): 19 s on 16 vCPUs (AMD EPYC)."]}}